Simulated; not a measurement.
{"formula": "Tl3Bi2UTe6", "space_group": "C2/m", "property": "a calculation that gave no result", "of": {"calculation": "a fit to the energies of spin orders", "settings": {"transition": "Néel"}}, "method": {"name": "a fit to the energies of spin orders, for the crystal as relaxed in r²SCAN+rVV10", "program": "The DFT code for the ground state"}, "notes": ["The remaining notes are on the crystal's structure and ground state.", "A partly filled 5f shell has several states in r²SCAN, and a calculation can end in one that is up to 0.1 eV per atom above the lowest, with another gap and another ranking of the magnetic orders.", "The ground state's moments on uranium are the spins alone, without the orbital moments that spin–orbit coupling brings. The real moments on uranium, and their order, may be quite different, or they may vanish.", "The ground state's band edges weren't searched for again with spin–orbit coupling, so its gap with that may be too wide. The ground state's two gaps alone don't show whether spin–orbit coupling has inverted the bands.", "Without spin–orbit coupling, the gap in r²SCAN+rVV10 of a compound of Pb, Bi or Po can be far wider than the real one, as it is in PbTe and Bi₂Te₃.", "With spin–orbit coupling a gap in r²SCAN+rVV10 is usually too narrow, unless the bands are inverted, so it needn't be nearer the real one than the gap without.", "r²SCAN+rVV10 can choose the wrong magnetic order, or give one to a crystal that really has none."], "caution": "Some of these results are doubtful; see the notes after them.", "structure": {"cell": {"a": 7.862, "b": 13.607, "c": 8.345, "beta": 108.28}, "sites": [["Tl", "2a", 0, 0, 0], ["Tl", "4g", 0, 0.3346, 0], ["Bi", "4h", 0, 0.1665, 0.5], ["U", "2d", 0, 0.5, 0.5], ["Te", "4i", 0.2387, 0, 0.722], ["Te", "8j", 0.2423, 0.3325, 0.7242]], "relaxed_in": "r²SCAN+rVV10", "starting_structure": "a calculated one from the Alexandria database"}, "ground_state": {"method": "r²SCAN+rVV10", "program": "dft", "energy_above_hull_meV_per_atom": 11, "magnetic_order": "antiferromagnetic"}, "notes_on_the_results": {"notes": ["Those differ slightly, which adds to the error of any difference between the runs, and can by itself fail a check.", "The script that sets up and analyses its runs stopped with an error, which tells nothing about the crystal or the program."]}, "run_times": {"this_calculation": ["r²SCAN+rVV10 single point, 4 runs (24 atoms, spin-polarised): from 66 s to 2.8 min (both of those: 32 k-points) on 16 vCPUs (Intel Xeon), summing to 6.5 min.", "r²SCAN+rVV10 single point, 6 runs (24 atoms, spin-polarised): from 1.9 min (30 k-points) to 6.9 min (32 k-points) on 16 vCPUs (Intel Xeon), summing to 21 min.", "UppASD, classical Heisenberg Monte Carlo temperature scan with the model's ground state, unfinished (2 spins and 4 couplings per cell, supercells of some thousands of spins): 70 s on 16 vCPUs (AMD EPYC).", "Together these used 7.6 vCPU-hours."]}}